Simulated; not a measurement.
{"material": "amorphous Sb₁₂Te₅₄Se₃₄", "family": "selector and phase-change alloys", "design": {"base": "Te", "second": "Sb", "second_percent": 12, "third": "Se", "third_percent": 34, "fourth": null, "fourth_percent": 0}, "nominal_atomic_percent": {"Sb": 12.0, "Se": 34.0, "Te": 54.0}, "method": "A learned potential (a NEP) made 4 melts of about 100 atoms at 1400 K. The DFT code then cooled them on r²SCAN+rVV10's own forces, from 1200 to 300 K at 14 K/ps under 0.3 GPa, at Γ, with large-core PAW datasets, a cutoff of 300 eV, a smearing of 0.15 eV, steps of 10 fs and a loose convergence of the electrons. It then relaxed the atoms and the volume at 0 K, with its usual datasets. The load was chosen to bring six trial glasses near their measured densities when a learned potential cooled them. So fast a quench leaves more disorder than a real glass has, and the composition may really crystallise or unmix. The DFT code calculated the cells in r²SCAN+rVV10 at Γ, without spin. A cell counts as relaxed if no force is over 0.15 eV/Å. A learned potential proposes how the ions follow a strain or a field, and directions in which it slides are pinned. That can leave one cell's modulus a fifth too high. The moduli are Voigt's averages, an upper bound. Neighbours are counted within 0.4 Å of the sum of their covalent radii but not across four-membered rings, and their means are over the atoms. The mean bond length averages each kind of bond's median. The formation energy is from the elements' crystals, in the same build and at the same cutoff but on their own k-meshes, with no correction. The electrons' responses are plain r²SCAN's. ε∞ and the Born charges are by perturbation theory, on a shifted 2×2×2 mesh. The spectrum is the DFT code's, of independent electrons on a 2×2×2 mesh, with the empty bands raised by HSE06's shift. Tauc's line is fitted where α is 100,000 to 400,000 per cm. The index is at 1550 nm, from that spectrum alone. The index leaves out the defects' absorption, below the Tauc gap or under 0.25 eV in r²SCAN. From that cut up to the foot of the range of Tauc's fit, or to 0.2 eV above the cut if that is higher, ε₂ is capped by a curve of Tauc's form, (1 − cut/E)², which is scaled to meet the spectrum there, so that ε₂ falls to zero with no step. That shape is a choice. The index's standard error holds the cut and the cap still. A nearly gapless cell's index can be a fifth from the others'. In plain r²SCAN the mean gap of the cells is 0.73 eV at Γ, but 0.56 eV on the spectrum's mesh, so a gap at Γ can overstate a cell's band gap.", "check_against_measurements": "None of these values has been checked against measurements.", "density_g_per_cm3": {"mean": 5.319, "standard_error": 0.019, "cells": 4}, "youngs_modulus_gpa": null, "refractive_index": {"mean": 3.811, "standard_error": 0.033, "cells": 4}, "static_dielectric_constant": {"mean": 25.911, "standard_error": 0.497, "cells": 4}, "tauc_gap_ev": {"mean": 0.918, "standard_error": 0.02, "cells": 4}, "mean_coordination": {"mean": 2.265, "standard_error": 0.005, "cells": 4}, "mean_bond_length_angstrom": {"mean": 2.684, "standard_error": 0.003, "cells": 4}, "formation_energy_ev_per_atom": {"mean": 0.032, "standard_error": 0.004, "cells": 4}, "reuss_lower_bound_on_youngs_modulus_gpa": null, "neighbours": {"Sb": {"Se": {"number": 2.083, "median_distance_angstrom": 2.623}, "Te": {"number": 1.0, "median_distance_angstrom": 2.86}}, "Se": {"Sb": {"number": 0.735, "median_distance_angstrom": 2.623}, "Se": {"number": 0.176, "median_distance_angstrom": 2.388}, "Te": {"number": 1.147, "median_distance_angstrom": 2.588}}, "Te": {"Sb": {"number": 0.222, "median_distance_angstrom": 2.86}, "Se": {"number": 0.722, "median_distance_angstrom": 2.588}, "Te": {"number": 1.269, "median_distance_angstrom": 2.804}}}, "spectrum": {"note": "Near and below the gap it includes the defect states that so fast a quench leaves. There one cell's transition can dominate, and so coarse a mesh can exaggerate it.", "photon_energy_ev": [0.4, 0.9, 1.4, 1.9, 2.4, 2.9, 3.4, 3.9], "epsilon_2": [0.0, 0.384, 5.732, 11.783, 15.322, 15.475, 14.054, 11.651]}, "each_cells_hse06_gap_between_levels_at_gamma_ev": [1.055, 0.872, 1.139, 1.108], "hse06_shift_of_the_spectrum_ev": 0.363, "each_cells_refractive_index": [3.82, 3.794, 3.735, 3.894], "notes_on_the_results": {"why_null": "Values of youngs_modulus_gpa and reuss_lower_bound_on_youngs_modulus_gpa that aren't known to be sound are left out.", "remarks": ["HSE06's highest filled and lowest empty levels at Γ may be a defect's.", "HSE06's shift is how much further apart it puts the six levels on each side of the gap, on average, than r²SCAN does.", "Tauc's line is fitted to the cells' mean r²SCAN spectrum of independent electrons, raised by HSE06's shift, where α is 100,000 to 400,000 cm⁻¹.", "The cells that have a spectrum have a mean density of 5.319 g/cm³.", "The index depends on the place and the shape of its cut. With a linear ramp from 0.2 eV below the cut to 0.2 eV above it, in place of the cap, it would be 3.862."]}, "run_times": ["melt and quench on a learned NEP in LAMMPS, and an anneal on PET-MAD-S 1.6, of which only 4 hot melts are used here, 6 runs (100 atoms): 1,033 to 1,471 s each on 4 vCPUs (AMD EPYC).", "r²SCAN+rVV10 dynamics in the DFT code, for one of a quench's four stages, 16 runs (100 atoms): 186 to 323 s each on one H100.", "r²SCAN+rVV10 relaxation, 4 runs (100 atoms): 168 to 361 s each on 8 vCPUs (AMD EPYC).", "r²SCAN optical spectrum and HSE06 levels in the DFT code, 4 runs (100 atoms): 135 to 336 s each on 16 vCPUs (AMD EPYC, Intel Xeon).", "r²SCAN+rVV10 elastic constants in the DFT code, with the ions' moves proposed by the learned potential PET-MAD-S 1.6, 4 runs (100 atoms): 411 to 465 s each on 16 vCPUs (AMD EPYC, Intel Xeon).", "r²SCAN response to a field in the DFT code, 4 runs (100 atoms): 24 to 42 s each on one H100.", "r²SCAN+rVV10 force constants in the DFT code, along moves proposed by the learned potential PET-MAD-S 1.6, 4 runs (100 atoms): 218 to 274 s each on 16 vCPUs (AMD EPYC)."]}